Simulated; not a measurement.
{"formula": "Cs2RbGe2Cl7", "space_group": "C2/m", "property": "band gap", "method": {"name": "HSE06, without phonons or spin–orbit coupling, but for the values that name the coupling", "program": "dft", "known_error": "In our tests on 31 oxides and halides of Zn, Cd, Ga, In, Ge, Sn or Sb, HSE06's gap was nearly always narrower than the measured one, by 0.55 eV on average."}, "notes": ["Coordinates of k are in the reciprocal axes of the conventional cell."], "structure": {"cell": {"a": 7.438, "b": 7.515, "c": 14.026, "beta": 103.8}, "sites": [["Cs", "4i", 0.1828, 0, 0.3612], ["Rb", "2a", 0, 0, 0], ["Ge", "4i", 0.3924, 0, 0.8061], ["Cl", "2b", 0, 0.5, 0], ["Cl", "4i", 0.2954, 0, 0.612], ["Cl", "8j", 0.1761, 0.2302, 0.8167]], "relaxed_in": "r²SCAN+rVV10", "starting_structure": "a calculated one from the Alexandria database"}, "values": {"band_gap_eV": 2.57, "gap_type": "indirect, but nearly direct", "valence_top_at": "zone-boundary point k = (0, 1, 0)", "conduction_bottom_at": "zone-boundary point k = (1, 0, −0.5)", "least_direct_gap_eV": 2.59, "least_direct_gap_at": "zone-boundary point k = (0, 1, 0)", "band_gap_with_spin_orbit_eV": 2.52}, "ground_state": {"method": "r²SCAN+rVV10", "program": "dft", "energy_above_hull_meV_per_atom": 26, "band_gap_eV": 2.1, "magnetic_order": "none"}, "notes_on_the_results": {"notes": ["At their nearest, the two edges' k-points lie 0.23 Å⁻¹ apart.", "The gap with spin–orbit coupling is HSE06's, less the 0.05 eV that the coupling takes from the gap in r²SCAN on this structure."]}, "run_times": {"this_property": ["HSE06 single point with band energies (12 atoms, 30 k-points, bands at 1 k-point): 13 s on 16 vCPUs (Intel Xeon).", "r²SCAN single point, 2 runs (12 atoms): 11 s (24 k-points) and 26 s (120 k-points) on 4 vCPUs (Intel Xeon).", "r²SCAN single point with band energies (12 atoms, 24 k-points, bands at 78 k-points): 18 s on 16 vCPUs (Intel Xeon).", "r²SCAN single point with band energies, 2 runs (12 atoms, 24 k-points): 16 s (bands at 15 k-points) and 18 s (bands at 23 k-points) on 4 vCPUs (Intel Xeon).", "r²SCAN+SOC single point with band energies (12 atoms, 24 k-points, with a search for the band edges over many further k-points): 31 s on 16 vCPUs (Intel Xeon).", "Together these used 21 vCPU-minutes.", "Of these, the runs added for a study of the band edges with spin–orbit coupling (methods run: r²SCAN, r²SCAN+SOC) used 18 vCPU-minutes.", "A calculation may also rest on runs that weren't added for it."]}}